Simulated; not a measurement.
{"formula": "Mn3Ge", "space_group": "I4/mmm", "property": "Bader charges", "method": {"name": "r²SCAN, with Bader's analysis of the density", "program": "our DFT code", "known_error": "In our tests on over 100 crystals, our DFT code's and VASP's mean charges of an element differed by 0.01 e in the median, and by about 0.3 e at most, in perchlorates, where our DFT code's match a calculation with all the electrons."}, "notes": ["Sites are numbered by element in the order of the structure's list, and are given only where an element's atoms differ by 0.05 e or more.", "A Bader charge is not an oxidation state: in a salt it's usually smaller, and in an alloy it also counts how the atoms share the space.", "Our own script averages the atoms' charges, and gives any maximum of the density on a bond between two like atoms of a non-metal or metalloid to those atoms.", "Electrons between the atoms, as in an electride, count as an atom's unless the density has a maximum there.", "The remaining notes are on the crystal's structure and ground state.", "r²SCAN can give a metal moments that are too large, or that the real one lacks, and can choose the wrong order.", "r²SCAN's large moments on Mn made several metals' volumes over 5% too large in our tests."], "structure": {"cell": {"a": 3.754, "c": 7.286}, "sites": [["Mn", "2a", 0, 0, 0], ["Mn", "4d", 0, 0.5, 0.25], ["Ge", "2b", 0, 0, 0.5]], "relaxed_in": "r²SCAN", "starting_structure": "a calculated one from the Open Quantum Materials Database"}, "values": {"mean_charges_e": {"Mn": 0.23, "Ge": -0.7}, "charges_of_unlike_sites_e": {"Mn1": 0.37, "Mn2": 0.16}, "mean_basin_volumes_Å3": {"Mn": 11.8, "Ge": 16.1}}, "ground_state": {"method": "r²SCAN", "program": "our DFT code", "energy_above_hull_meV_per_atom": 0, "magnetic_order": "ferrimagnetic"}, "run_times": {"this_property": ["Our DFT code, r²SCAN single point with Bader charges (4 atoms, 4,500 k-points, spin-polarised): 62 s on 4 vCPUs (AMD EPYC)."]}}